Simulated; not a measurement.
{"formula": "Bi3In5S12", "space_group": "C2/m", "property": "point defect", "of": {"defect": "Sn on In's site", "site": ["In", "4i", 0.4022, 0, 0.0058]}, "method": {"name": "HSE06 supercell at one k-point, with the atoms held where r²SCAN left them after a search in PBEsol, and corrected for its size", "program": "VASP 6.6.1, with our DFT code for the band gap and the permittivities, and pydefect 0.10.1 for the correction"}, "notes": ["Only the nearest neighbours are listed, so longer bonds may be left out.", "The remaining notes are on the crystal's structure and ground state.", "With spin–orbit coupling a gap in r²SCAN is usually too narrow, so it needn't be nearer the real one than the gap without."], "caution": "The crystal's structure or ground state is in some doubt; see the notes after the results.", "values": {"host_band_gap_eV": 2.09, "stable_charges": [1, -1], "transition_levels": [{"charges": "+1/-1", "above_valence_band_eV": 1.59, "below_conduction_band_eV": 0.5}]}, "structure": {"cell": {"a": 33.42, "b": 3.893, "c": 14.465, "beta": 90.37}, "sites": [["Bi", "4i", 0.1344, 0, 0.4855], ["Bi", "4i", 0.3228, 0, 0.7698], ["Bi", "4i", 0.447, 0, 0.2903], ["In", "2a", 0, 0, 0], ["In", "2c", 0, 0, 0.5], ["In", "4i", 0.0699, 0, 0.22], ["In", "4i", 0.2179, 0, 0.9161], ["In", "4i", 0.3264, 0, 0.2799], ["In", "4i", 0.4022, 0, 0.0058], ["S", "4i", 0.0057, 0, 0.3186], ["S", "4i", 0.0621, 0, 0.9013], ["S", "4i", 0.1144, 0, 0.6816], ["S", "4i", 0.1251, 0, 0.1028], ["S", "4i", 0.1931, 0, 0.3483], ["S", "4i", 0.2217, 0, 0.7372], ["S", "4i", 0.2277, 0, 0.0902], ["S", "4i", 0.3185, 0, 0.459], ["S", "4i", 0.3376, 0, 0.1016], ["S", "4i", 0.397, 0, 0.6897], ["S", "4i", 0.4473, 0, 0.473], ["S", "4i", 0.4661, 0, 0.8947]], "relaxed_in": "r²SCAN", "starting_structure": "a calculated one from the Materials Project"}, "ground_state": {"method": "r²SCAN", "program": "our DFT code", "energy_above_hull_meV_per_atom": 10, "magnetic_order": "none"}, "notes_on_the_results": {"notes": ["Charges from +1 to −1 were calculated, in a supercell of 120 atoms whose images lie 11.7 Å apart. There, at one mean-value k-point, away from Γ, VASP relaxed 13 defect structures with PBEsol, and then, with r²SCAN, the best at each charge that the defect held. A relaxation stops, often at its first step in the second functional, once it is predicted to gain under 4 meV more in the first or 8 meV in the second, and that gain is counted. One that runs out of steps may have up to 50 meV left. The size correction (after Kumagai and Oba) uses a static permittivity of 28 to 63 by axis. Of three sites it is on the one that is lowest at a charge of +1, by 0.12 and 0.22 eV in PBEsol. Its other charges were started only there, and on another site its levels may differ. Of the ten sites that In has, only three were calculated.", "VASP then ran HSE06 on four of the defect's structures and on the perfect cell, with the atoms held. Those are the states that were stable in r²SCAN or might become so, and the hybrid hasn't tested any other charge. The valence-band top is the perfect cell's highest level, moved by r²SCAN's step from its k-point to the true top, and the gap of 2.1 eV is HSE06's by our DFT code. These values leave out spin–orbit coupling, which narrows the ground state's gap by 0.12 eV.", "As the Fermi level rises through the gap, the defect's charge goes from +1 to −1. (+1/−1) lies 1.59 eV above the valence-band top and 0.50 eV below the conduction-band bottom. It takes more than one electron at once (negative U), and there the charge 0 lies 0.16 eV higher.", "Counting from the valence-band top, the study from r²SCAN's energies, in the same gap, has (+1/0) at 1.59 eV; (0/−1) at 1.61 eV. That study's energy at a charge of 0 isn't plain r²SCAN's, whose self-interaction tends to spread a carrier. The trapped electron's energy is taken from its orbital, as calculated in the same structure without that carrier. Not all of that study's levels are settled.", "At a charge of +1, it has 6 S at 2.53 to 2.63 Å, where In had 6 S at 2.57 to 2.68 Å. At a charge of −1, it has 6 S at 2.66 to 3.02 Å, where In had 6 S at 2.57 to 2.68 Å.", "With self-interaction taken out, the study in r²SCAN traps an electron 0.50 eV from the conduction-band bottom, at a charge of 0. Methods can differ by half an eV or more on such a carrier, even on one structure.", "The remaining notes are on the crystal's structure and ground state.", "The crystal's relaxation began in space group P1 with 40 atoms in the primitive cell, and ended within 0.03 Å of the higher symmetry of space group C2/m.", "The ground state's band edges weren't searched for again with spin–orbit coupling, so its gap with that may be too wide.", "Spin–orbit coupling narrows the gap in r²SCAN little, if at all. In our tests on such compounds of Pb, Bi or Po, that gap was typically 20 to 30% narrower than HSE06's, which may itself be too wide."], "on_the_method": {"known_error": "Twenty donors' levels were 0.13 eV from measured ones on average, but the eight deeper than 0.1 eV were 0.3 off and the worst 1.2."}}, "run_times": {"this_property": ["Our DFT code, r²SCAN single point, 2 runs (40 atoms): 12 s (10 k-points) and 76 s (48 k-points) on 16 vCPUs (Intel Xeon).", "Our DFT code, HSE06 single point with band energies (40 atoms, 6 k-points, bands at 4 k-points): 5.5 min on 32 vCPUs (Intel Xeon).", "Our DFT code, r²SCAN single point with band energies (40 atoms, 20 k-points, bands at 4 k-points): 17 s on 16 vCPUs (AMD EPYC).", "Our DFT code, r²SCAN DFPT Γ-point phonons, permittivity and Born charges with their ground state (40 atoms, 20 k-points, further k-points of its own for the field's response): 21 min on 16 vCPUs (Intel Xeon).", "Our DFT code, r²SCAN DFPT Γ-point phonons with their ground state (40 atoms, 64 k-points): 74 min on 16 vCPUs (Intel Xeon).", "pydefect, finite-size charge corrections, 20 runs: 2 to 11 s each on 4 vCPUs, summing to 80 s.", "Its runs, timed or not, include those on the perfect crystal, and the semilocal search for the defect's structures."]}}